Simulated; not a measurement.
{"formula": "LiIn5I6", "space_group": "C2/m", "property": "Bader charges", "method": {"name": "r²SCAN+rVV10, with Bader's analysis of the density", "program": "our DFT code", "known_error": "In our tests on over 100 crystals, our DFT code's and VASP's mean charges of an element differed by 0.01 e in the median, and by about 0.3 e at most, in perchlorates, where our DFT code's match a calculation with all the electrons."}, "notes": ["A Bader charge is not an oxidation state: in a salt it's usually smaller, and in an alloy it also counts how the atoms share the space.", "Our own script averages the atoms' charges, and gives any maximum of the density on a bond between two like atoms of a non-metal or metalloid to those atoms.", "The values leave out spin–orbit coupling.", "The remaining notes are on the crystal's structure and ground state.", "The gap of a halide in r²SCAN+rVV10 is typically 25 to 35% too narrow, by our tests."], "caution": "The crystal's structure or ground state is in some doubt; see the notes after the results.", "values": {"mean_charges_e": {"Li": 0.91, "In": 0.61, "I": -0.66}, "mean_basin_volumes_Å3": {"Li": 4.4, "In": 30.4, "I": 46.3}}, "structure": {"cell": {"a": 8.608, "b": 12.348, "c": 8.394, "beta": 103.3}, "sites": [["Li", "2a", 0, 0, 0], ["In", "2d", 0, 0.5, 0.5], ["In", "4g", 0, 0.3628, 0], ["In", "4h", 0, 0.2016, 0.5], ["I", "4i", 0.1988, 0, 0.6988], ["I", "8j", 0.2017, 0.1615, 0.2017]], "relaxed_in": "r²SCAN+rVV10", "starting_structure": "a calculated one from the Alexandria database"}, "ground_state": {"method": "r²SCAN+rVV10", "program": "our DFT code", "energy_above_hull_meV_per_atom": 56, "magnetic_order": "none"}, "notes_on_the_results": {"notes": ["The remaining notes are on the crystal's structure and ground state.", "The crystal's relaxation moved far from the starting structure."]}, "run_times": {"this_property": ["Our DFT code, r²SCAN+rVV10 single point with Bader charges (12 atoms, 100 k-points): 16 s on 16 vCPUs (Intel Xeon)."]}}